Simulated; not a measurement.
{"formula": "SrCu3Hf4O12", "space_group": "Im-3", "property": "effective masses", "method": {"name": "r²SCAN without spin–orbit coupling or phonons, as the bare bands' conductivity masses, averaged over each edge's carriers at 300 K", "program": "The DFT code and BoltzTraP2 26.3.1"}, "notes": ["The distance to the next band is the least at one k-point, among the states within 0.1 eV of the edge.", "The moments are held in their order, which a real crystal may have lost at 300 K. Another order, even of nearly the same energy, can halve or double a heavy mass.", "The remaining notes are on the crystal's structure and ground state.", "r²SCAN can choose the wrong magnetic order, or give one to a crystal that really has none."], "caution": "Some of these results are doubtful; see the notes after them.", "structure": {"cell": {"a": 7.759}, "sites": [["Sr", "2a", 0, 0, 0], ["Cu", "6b", 0, 0.5, 0.5], ["Hf", "8c", 0.25, 0.25, 0.25], ["O", "24g", 0, 0.1703, 0.309]], "relaxed_in": "r²SCAN", "starting_structure": "a calculated one from the Alexandria database"}, "values": {"electron_mass_mₑ": 4.7, "electron_density_of_states_mass_mₑ": 12, "effective_density_of_conduction_states_at_300_K_per_cm3": 1e+21, "distance_to_the_next_conduction_band_of_its_spin_eV": 0.0, "hole_mass_mₑ": 3.6, "hole_density_of_states_mass_mₑ": 7.3, "effective_density_of_valence_states_at_300_K_per_cm3": 5e+20, "distance_to_the_next_valence_band_of_its_spin_eV": 0.0}, "ground_state": {"method": "r²SCAN", "program": "dft", "energy_above_hull_meV_per_atom": 52, "magnetic_order": "antiferromagnetic"}, "notes_on_the_results": {"notes": ["Three bands of one spin meet at the valence top, to within 5 meV.", "The gap of these bands, 1.61 eV, is well under HSE06's, 3.80, but HSE06 can overstate the gaps of such compounds, so either may be the nearer.", "The magnetic cell is twice as large as the crystal's primitive cell. That folds the bands, so the next band can be the same one, brought from another wavevector.", "The remaining notes are on the crystal's structure and ground state.", "Without a U, the gap in r²SCAN of a compound with moments on an open d shell can be several times too narrow."], "on_the_method": {"known_error": "We have no test on magnets or on bands as narrow as its electrons' and holes', whose masses depend strongly on the functional, and whose real carriers often hop as small polarons."}}, "run_times": {"this_property": ["r²SCAN single point with band energies, 8 runs (40 atoms, 108 k-points, spin-polarised): from 18 s (bands at 1 k-point) to 3.0 min (bands at 231 k-points) on 16 vCPUs (AMD EPYC), summing to 14 min.", "BoltzTraP2, band interpolation and Boltzmann transport (40 atoms, 14 bands, 291 irreducible k-points): 6 s on 4 vCPUs (AMD EPYC).", "Together these used 3.6 vCPU-hours."]}}